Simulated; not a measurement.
{"formula": "Ba4Au3Ge", "space_group": "Pmm2", "property": "Bader charges", "method": {"name": "r²SCAN, with Bader's analysis of the density", "program": "our DFT code", "known_error": "In our tests on over 100 crystals, our DFT code's and VASP's mean charges of an element differed by 0.01 e in the median, and by about 0.3 e at most, in perchlorates, where our DFT code's match a calculation with all the electrons."}, "notes": ["Sites are numbered by element in the order of the structure's list, and are given only where an element's atoms differ by 0.05 e or more.", "A Bader charge is not an oxidation state: in a salt it's usually smaller, and in an alloy it also counts how the atoms share the space.", "Our own script averages the atoms' charges, and gives any maximum of the density on a bond between two like atoms of a non-metal or metalloid to those atoms.", "Electrons between the atoms, as in an electride, count as an atom's unless the density has a maximum there.", "The values leave out spin–orbit coupling."], "values": {"mean_charges_e": {"Ba": 1.19, "Au": -1.2, "Ge": -1.16}, "charges_of_unlike_sites_e": {"Au1": -1.17, "Au2": -1.16, "Au3": -1.27}, "mean_basin_volumes_Å3": {"Ba": 30.8, "Au": 37.0, "Ge": 35.2}}, "structure": {"cell": {"a": 4.739, "b": 4.798, "c": 11.846}, "sites": [["Ba", "1a", 0, 0, 0], ["Ba", "1b", 0, 0.5, 0.2728], ["Ba", "1c", 0.5, 0, 0.4977], ["Ba", "1d", 0.5, 0.5, 0.7802], ["Au", "1a", 0, 0, 0.7106], ["Au", "1b", 0, 0.5, 0.5633], ["Au", "1c", 0.5, 0, 0.1988], ["Ge", "1d", 0.5, 0.5, 0.0739]], "relaxed_in": "r²SCAN", "starting_structure": "a calculated one from the Alexandria database"}, "ground_state": {"method": "r²SCAN", "program": "our DFT code", "energy_above_hull_meV_per_atom": 49, "magnetic_order": "none"}, "run_times": {"this_property": ["Our DFT code, r²SCAN single point with Bader charges (8 atoms, 336 k-points): 28 s on 4 vCPUs (AMD EPYC)."]}}